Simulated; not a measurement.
{"formula": "K2PaOsO6", "space_group": "Fm-3m", "property": "magnetocrystalline anisotropy and orbital moments", "method": {"name": "r²SCAN with spin–orbit coupling", "program": "dft", "known_error": "On insulators with first-row d³ or high-spin d⁵ ions in our tests, it missed the measured anisotropy by up to 0.35 meV per magnetic atom."}, "notes": ["These values belong to the calculated collinear order, which may well not be the real one, and another order would have others.", "With 4d and 5d ions we have set three insulators against measurements, whose sizes are uncertain by a factor of two or three. For SrRu₂O₆ and NaOsO₃ r²SCAN gave the measured easy axis, but a smaller size, by up to about five times, or fifteen with canting left out. For (NH₄)₂ReF₆, with rubidium standing in for its ammonium, it gave about twice the size that a powder's susceptibility suggests, and the other sign.", "The finest k-mesh has 245 points, with a smearing of 0.05 eV.", "The anisotropy is for 0 K, and includes the dipolar energy.", "The remaining notes are on the crystal's structure and ground state.", "Few compounds of Pa have been made, so a missing competing phase is likelier than usual.", "The magnetic orders were compared without spin–orbit coupling, which is strong on Os, and can change which is lowest.", "r²SCAN can choose the wrong magnetic order, or give one to a crystal that really has none."], "caution": "Some of these results are doubtful; see the notes after them.", "values": {"anisotropy_constant_MJ_per_m3": 4.38, "anisotropy_energy_meV_per_magnetic_atom": 3.8, "easy_axis": "c", "direction_is_clear_of_the_known_error": true}, "structure": {"cell": {"a": 8.259}, "sites": [["K", "8c", 0.25, 0.25, 0.25], ["Pa", "4a", 0, 0, 0], ["Os", "4b", 0.5, 0.5, 0.5], ["O", "24e", 0.2628, 0, 0]], "relaxed_in": "r²SCAN", "starting_structure": "a calculated one from the Alexandria database"}, "ground_state": {"method": "r²SCAN", "program": "dft", "energy_above_hull_meV_per_atom": 0, "magnetic_order": "antiferromagnetic"}, "notes_on_the_results": {"notes": ["In the calculated order, spins are opposed in 2/3 of the Os–Os pairs at 5.84 Å and in none at 8.26 Å. The real crystal's pattern can be another.", "The anisotropy is from self-consistent runs with spin–orbit coupling, which is too strong in a 5f shell for second variation. In r²SCAN, without the coupling, the spin moments within atomic spheres are Os ±1.30, O ±0.09 μB. Without spin–orbit coupling, and on a rough k-mesh, the gap is about 0.5 eV. With the coupling, the narrowest in the self-consistent runs is 0.39 eV.", "The easy axis is c. Spins at right angles to it, along a, cost 3.85 meV per magnetic atom more, so K = 4.38 MJ/m³. The order has less symmetry than the crystal, and this is for the domain whose spins are reversed by the shortest step along [011] and kept by that along [110].", "None of our tests against measurement had a 5f shell with so small a moment, or none.", "The remaining notes are on the crystal's structure and ground state.", "Without a U, the gap in r²SCAN of a compound with moments on an open d shell can be several times too narrow."]}, "run_times": {"this_property": ["r²SCAN single point with force-theorem magnetic anisotropy, stopped by an error (20 atoms, 64 k-points, spin-polarised): 25 s on 16 vCPUs (Intel Xeon).", "r²SCAN single point (20 atoms, 64 k-points, spin-polarised): 18 s on 4 vCPUs (AMD EPYC).", "pymatgen, Ewald sums of magnetic dipoles: 1 s on 4 vCPUs (Intel Xeon).", "r²SCAN+SOC single point, 6 runs (20 atoms): from 28 s (64 k-points) to 3.9 min (245 k-points) on 16 vCPUs, summing to 11 min.", "Together these used 3.1 vCPU-hours."]}}